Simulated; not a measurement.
{"formula": "RbCaSnCl5", "space_group": "C2/c", "property": "Mössbauer parameters", "of": {"nucleus": "119Sn"}, "method": {"name": "r²SCAN+rVV10", "program": "dft", "known_error": "In our tests its isomer shifts missed 27 measured ones by 0.12 mm/s on average, and its splittings were typically a quarter off, and too large for tin(II)."}, "notes": ["The parameters are for atoms at rest. Velocities are for the γ ray of 23.87 keV. The splitting has the sign of eQVzz, for the excited level's tabulated quadrupole moment Q of −132 mb (Stone, IAEA, INDC(NDS)-0833, 2021).", "The isomer shift is against CaSnO₃ or SnO₂, from the density at the nucleus by a straight line that is fitted to the measured shifts of 27 sites. How well it ranks similar crystals hasn't been tested.", "Spin–orbit coupling is left out, which can move the gradients at and beside Sn. In our tests it moved some heavy elements' by next to nothing, and Bi's in Bi₂Se₃ by over half.", "The remaining notes are on the crystal's structure and ground state.", "The gap of a halide in r²SCAN+rVV10 is typically 25 to 35% too narrow, by our tests."], "structure": {"cell": {"a": 9.984, "b": 11.312, "c": 10.066, "beta": 114.13}, "sites": [["Rb", "4e", 0, 0.0841, 0.25], ["Ca", "4c", 0.25, 0.25, 0], ["Sn", "4e", 0, 0.5002, 0.25], ["Cl", "4e", 0, 0.7894, 0.25], ["Cl", "8f", 0.0391, 0.3353, 0.0878], ["Cl", "8f", 0.2033, 0.0263, 0.0724]], "relaxed_in": "r²SCAN+rVV10", "starting_structure": "a calculated one from the Alexandria database"}, "values": {"sites": {"Sn": {"isomer_shift_mm_per_s": 4.11, "quadrupole_splitting_mm_per_s": -0.52, "Vzz_1e21_V_per_m2": 5.72, "asymmetry": 0.79, "Vzz_axis": "at 46° to its shortest bond (to Cl)"}}}, "ground_state": {"method": "r²SCAN+rVV10", "program": "dft", "energy_above_hull_meV_per_atom": 80, "magnetic_order": "none"}, "notes_on_the_results": {"notes": ["By Löwdin's projections, Sn's valence shell holds 1.91 s and 1.34 p electrons, of which the p orbital along the axis of Vzz holds 0.39 electrons, and the two across it 0.48 each on average. These counts move charge from anions to cations, so they compare only between sites with like neighbours, and to about 0.03 electron. In our tests an imbalance of under 0.2 electron followed the gradient poorly. In a few test crystals an s electron was worth about +3.6 mm/s of shift, and a p electron −0.4."]}, "run_times": {"this_property": ["r²SCAN+rVV10 single point with electric field gradients (16 atoms, 96 k-points): 26 s on 16 vCPUs (Intel Xeon).", "r²SCAN+rVV10 single point (16 atoms, 96 k-points): 8 s on 16 vCPUs (AMD EPYC).", "Together these used 9.1 vCPU-minutes."]}}